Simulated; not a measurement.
{"formula": "La2Ni4AlSi3", "space_group": "P-4m2", "property": "orbital make-up of the electronic states", "method": {"name": "r²SCAN, with Löwdin's projections of the states", "program": "our DFT code", "known_error": "In our tests on 61 crystals, our DFT code and VASP agreed within 0.05 eV on a centre and 1 point on a share nine times in ten, but another choice of orbitals often changes a share by 10 to 60% of itself, and typically moves a centre by 0.1 eV, or by 0.3 for an early metal's d and 0.7 for a metal's p."}, "notes": ["Our DFT code projects the states on free atoms' orbitals, made orthogonal by Löwdin's method, and our own script averages over energy, so counts and shares are approximate.", "A shell's centre is the mean energy of the middle 80% of its filled states, over all its element's atoms, and its marks are the means around their 10% and 90% points. Its count includes its share of the bonds, so a formally empty shell has one too.", "Energies are from the Fermi level, and states are counted down to −12 eV, or −17 for La 5d, Al 3p and Si 3p. A shell may have gaps between its marks, so its centre is a mean and needn't be a level. Weight in a distant band can pull a mark far out, and the centre too.", "Densities of states are of both spins, and are converged to about 5%, except beside narrow peaks and in dips. Those at the Fermi level are averaged over about 0.1 eV, so beside a steep edge they take in its tail.", "The rest of the states lies in shells that aren't named, such as most elements' outer s, or in no orbital, as between the atoms. Most metals' empty p shells aren't projected on, so their neighbours' counts and shares take in part of that weight.", "The d shell of La is wide enough to take in part of the neighbours' states, so its weight in the filled states and at the Fermi level can be too high.", "The f shell of La is empty in the free atom, so its count is mixed in from other states, and its weight in the filled states and at the Fermi level depends much on the projection."], "structure": {"cell": {"a": 4.09, "c": 9.792}, "sites": [["La", "2g", 0, 0.5, 0.247], ["Ni", "1a", 0, 0, 0], ["Ni", "1b", 0.5, 0.5, 0], ["Ni", "2g", 0, 0.5, 0.6322], ["Al", "1c", 0.5, 0.5, 0.5], ["Si", "1d", 0, 0, 0.5], ["Si", "2g", 0, 0.5, 0.8803]], "relaxed_in": "r²SCAN", "starting_structure": "a calculated one from the Alexandria database"}, "values": {"filled_shells": {"La 5d": {"electrons_per_atom": 2.4, "centre_eV": -2.76, "lower_mark_eV": -7.6, "upper_mark_eV": -0.3}, "La 4f": {"electrons_per_atom": 0.2, "centre_eV": -1.91, "lower_mark_eV": -4.8, "upper_mark_eV": -0.3}, "Ni 3d": {"electrons_per_atom": 8.9, "centre_eV": -2.11, "lower_mark_eV": -3.4, "upper_mark_eV": -1.0}, "Al 3p": {"electrons_per_atom": 2.2, "centre_eV": -3.47, "lower_mark_eV": -10.2, "upper_mark_eV": -0.3}, "Si 3p": {"electrons_per_atom": 3.0, "centre_eV": -3.15, "lower_mark_eV": -6.2, "upper_mark_eV": -0.6}}, "states_at_the_fermi_level_per_eV_per_atom": 0.68, "mean_states_per_eV_per_atom_in_ranges_from_the_fermi_level": {"−1.5 to 0 eV": 0.75, "−0.3 to 0 eV": 0.69, "0 to 0.3 eV": 0.64, "0 to 1.5 eV": 0.41}, "shares_at_the_fermi_level_percent": {"Ni 3d": 36, "La 5d": 23, "Si 3p": 21, "Al 3p": 9, "La 4f": 2, "the rest": 8}, "states_at_the_fermi_level_per_eV_per_atom_of_its_element": {"La 5d": 0.8, "La 4f": 0.074, "Ni 3d": 0.62, "Al 3p": 0.61, "Si 3p": 0.47}}, "ground_state": {"method": "r²SCAN", "program": "our DFT code", "energy_above_hull_meV_per_atom": 15, "magnetic_order": "none"}, "notes_on_the_results": {"notes": ["Within 1.5 eV of the Fermi level the density of states, per eV and atom and averaged over about 0.1 eV, is highest (1.28) at the lower end of that range. Within 1.5 eV of the Fermi level it is lowest (0.25) at +1.45 eV."]}, "run_times": {"this_property": ["Our DFT code, r²SCAN single point with density of states (10 atoms, 324 k-points, 1,792-point k-mesh for the density of states): 30 s on 16 vCPUs (AMD EPYC)."]}}